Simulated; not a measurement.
{"formula": "Sr2AgGa3", "space_group": "Fmmm", "property": "optical response and colour of a metal", "method": {"name": "r²SCAN", "program": "dft", "known_error": "In our tests on 21 metals, its reflectance near 633 nm missed the measured one by 4 percentage points in the median, but by 19 to 28 in copper, TiN and AuAl₂, and in an earlier test by 38 in VN."}, "notes": ["The spectrum is that of independent particles, without local fields or spin–orbit coupling. The free electrons' damping isn't calculated, but taken as 0.1 eV. The transitions between bands are smeared by 0.1 eV, and their lifetimes, which would smooth peaks and dips, are left out.", "A reflectance is a flat surface's at normal incidence, and the colour is that of its mirror reflection in daylight. They and ε are means over polarisations. The film is free-standing and has that mean ε, and the sunlight is AM1.5G. The sphere is far smaller than the wavelength, and a value for a range is a mean over photon energy. The dip is the lowest clear local minimum from 390 to 750 nm, and its place is only rough.", "The lowest plasmon is taken as the first energy at which ε₁ rises through zero with an ε₂ under 2, or under 5 if that zero is sharp. The strongest peak of energy loss can lie far higher. Over 8 eV ε₁ often grazes zero, so the plasmon can be many eV wide, and another zero could have counted. Its energy hasn't been tested against measurement."], "structure": {"cell": {"a": 8.734, "b": 9.039, "c": 15.625}, "sites": [["Sr", "8f", 0.25, 0.25, 0.25], ["Sr", "8g", 0.2363, 0, 0], ["Ag", "8i", 0, 0, 0.1677], ["Ga", "8i", 0, 0, 0.3384], ["Ga", "16m", 0, 0.2396, 0.4183]], "relaxed_in": "r²SCAN", "starting_structure": "a calculated one from the Alexandria database"}, "values": {"unscreened_plasma_energy_of_free_electrons_eV": 3.37, "least_unscreened_plasma_energy_over_polarisations_eV": 2.19, "polarisation_of_plasmon_and_onset": "along c", "lowest_plasmon_eV": 11.34, "interband_onset_eV": null, "reflectance_percent": {"450 nm": 30, "550 nm": 59, "633 nm": 70, "650 nm": 70}, "permittivity_at_633_nm": {"ε1": -11, "ε2": 9.1}, "dip_in_reflectance": {"wavelength_nm": 430, "reflectance_percent": 28}, "interband_ε2": {"0.5 eV": 34, "0.75 eV": 44, "1 eV": 42, "1.25 eV": 30, "1.5 eV": 24, "2 eV": 8.0, "3 eV": 6.7, "5 eV": 5.2}, "plasmonic_quality_−ε1/ε2_at_633_nm": 1.2, "colour_CIELAB": {"L*": 81, "a*": 2, "b*": 30, "C*": 30}, "sunlight_absorbed_by_an_opaque_piece_percent": 39, "daylight_through_a_10_nm_film_percent": 52, "width_of_hyperbolic_range_eV": 0.0, "absorption_of_a_small_sphere_in_water_um2_per_um3": {"400 to 700 nm": 31, "700 to 1350 nm": 5.4}, "mean_interband_ε2_from_800_to_2500_nm": 36}, "ground_state": {"method": "r²SCAN", "program": "dft", "energy_above_hull_meV_per_atom": 43, "magnetic_order": "none"}, "notes_on_the_results": {"notes": ["The free electrons' plasma energy is 3.37 eV (2.2 along a, 3.8 along b and 3.9 along c). The plasmon is given for light polarised along c, where the crystal conducts best. That polarisation's ε₁ first rises through zero at 0.71 eV, but with an ε₂ of 39 that is too damped to count as a plasmon. The lowest zero that is sharp, or has little loss, is the plasmon at 11.34 eV.", "Up to 8 eV, the mean ε₂ of the transitions between bands has local peaks of 52 at 0.9 eV and 9.8 at 3.3 eV. For light polarised along c, the ε₂ of the transitions between bands is already over 1 at 0.3 eV, the lowest energy that is looked at, so no onset is given. A clear window, in which it stays under 1 just above the plasmon, is looked for only where the plasmon lies under 5 eV.", "At 633 nm, by axis, ε is −5.2 + 6.0i along a, −14 + 11i along b and −15 + 10i along c. Depending on the polarisation, it reflects 58% along a, 74% along b and 77% along c, a contrast of 18 points by the unrounded values.", "Between 0.5 and 5 eV, a small sphere of it in water absorbs with its most prominent peak at 2.44 eV, where its cross-section for each volume is 47 μm² per μm³ and ε is −4.0 + 4.9i for the polarisation that absorbs most. By 5 eV that cross-section has risen further, to 90. The sphere's plasmon needs ε₁ near −3.5 and a small ε₂.", "From 3.22 eV to 6.29 eV, ε₁ is negative for one polarisation and positive for another, and that is the widest of several such stretches. But to count as hyperbolic it has to be larger in size than ε₂ in both, and no such range is 0.05 eV wide. Within that stretch it comes nearest at 4.63 eV, where ε is 2.5 + 5.7i along a, −2.2 + 5.6i along b and −2.8 + 6.3i along c."]}, "run_times": {"this_property": ["r²SCAN single point with independent-particle optics (12 atoms, 200 k-points, 100-point k-mesh for the optics, 184 bands, k·p interpolation between the k-points): 2.9 min on 4 vCPUs (Intel Xeon)."]}}